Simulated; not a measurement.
{"property": "binding of a point defect to a dislocation", "host": "CdTe", "host_structure": "zinc-blende", "dislocation": "Frank partial of interstitial type", "burgers_vector": "1/3⟨111⟩, 3.79 Å long", "line": "⟨110⟩", "fault_plane": "{111}", "core": "Te core", "form": "a bonding that the learned potential proposed", "defect": "interstitial Cl", "series": ["Interstitials at the Frank partial of interstitial type (Te core) in CdTe, by defect", "Interstitial Cl at the dislocations of CdTe, by dislocation"], "definition": "The defect's energy in the perfect crystal less that at its best place found at the core, each over the same cell without it, so that a positive value means attraction. The defect is defined by the atoms added and removed, and may take any shape. The main value has the Fermi level at the middle of each method's own gap, and on each side the charge that HSE06 makes stable there, among those found. The cores' own bands keep their filling.", "cell": "A periodic cell of 624 atoms, 18.5 Å long along the line, has two straight dislocations of opposite sign, joined by a ribbon of extrinsic stacking fault. Each lies 24 Å from the nearest other, and the cell was strained to cancel its mean stress, except along the line. The two cores are chemically unlike, and can carry opposite charges, which shifts each one's electrostatic potential. One dislocation takes the defect.", "method": "Plane-wave PAW DFT in our DFT code, at 0 K, with no vibrations or spin–orbit coupling. Every run has a cutoff of 330 eV (the middle of its fade, and below the program's default for many elements), with our DFT code's larger frozen core for Cd and Te, and Gaussian smearing of 0.01 eV. r²SCAN relaxed the structures, at its own lattice. The values in HSE06 and a dielectric-dependent r²SCAN hybrid (13.3% exact exchange, which is 1/ε∞ in r²SCAN) are single points on those. Each supercell's energy follows our DFT code's search for lower electronic states, magnetic ones included. The reference is a perfect supercell of 576 atoms with the same length along the line. Forces are under 0.02 eV/Å, at the k-point (¼, ¼, ¼). Charged cells have Kumagai and Oba's correction, with r²SCAN's static permittivity (a mean of 10.7), and the two cells are aligned by the potential at the atoms farthest from the cores. A charge counts only where our own test finds its carriers bound to the defect, and not spread through the cell or along a core. A carrier that only a hybrid's own relaxation would trap is missed.", "search": "At the core the learned potential PET-MAD made 96 relaxations, from unlike hollows and other places and from random leaps. At each charge of the main search another learned potential relaxed 76 starts. DFT relaxed 15 structures: the lowest of those, and at other charges its own lowest and some with a bond opened. The perfect crystal was searched likewise, with 14 in DFT.", "known_errors": "This kind of calculation missed its small check against measurements. In Si, r²SCAN binds neutral O 44% and neutral B 90% more strongly than measured, and neutral Au 53% more weakly, though measurements average over sites. A weaker check of sites, mostly against images of nitride alloys, passed with 9 of 10: in eight cases in GaN, AlN and diamond (four from one experiment) r²SCAN puts the solute on the observed side of the core, as its size alone would, and in GaN it picks the dislocation that gathers more Al, but not the one that gathers more Mg. Binding energies in other hosts, and the charge levels, are unchecked. In 15 repeats, a cell with 1.8 times the atoms changed r²SCAN's binding by 0.025 eV (3%) on average, and by up to 0.08 eV (20%) for a charged dopant in GaAs. In 5, a longer line changed it by 0.016 eV (1%) on average. In 29 random cases, two searches from different seeds, one twice as wide and neither with exchanges of atoms, gave main values within 0.05 eV in 25. For a vacancy and an interstitial in SiC they differed by 0.6 and 0.7 eV (19 and 66%). In 6 cases the energy at some charge differed by over 0.1 eV, so the other charges and the levels are less sure. On 67 bindings in 14 semiconductors, r²SCAN in VASP differed by 0.024 eV (2%) on average, and at most by 0.18 eV (43%), for Cu in InP. That leaves out five in which VASP ended in another spin state, and those in which it gave no value. In 58 tests of r²SCAN, PBEsol and RPBE on small cells, these settings gave forces within 0.5% of those at 600 eV with the default cores.", "doubts": ["A charged defect's binding here includes the electrostatic potential of a charged line, which depends on the distance to the other core, and in a real crystal on its screening.", "Some of these results are doubtful; see the notes after them."], "charge": {"at_the_core": 1, "in_the_perfect_crystal": -1}, "binding_energy_eV": {"r²SCAN": 1.63, "HSE06": 1.89, "dielectric-dependent r²SCAN hybrid": 1.66}, "by_charge": {"+3": {"r²SCAN at the core": "changes the other dislocation's bonds, probably by passing carriers to it", "r²SCAN in the perfect crystal": "leaves holes in a band"}, "+1": {"r²SCAN at the core": "3 Cd at 2.56–2.73 Å, 0.0 μB", "r²SCAN in the perfect crystal": "3 Cd + 1 Te at 2.64–3.14 Å, 0.0 μB", "binding_eV": {"r²SCAN": 1.98, "HSE06": 1.98}}, "0": {"r²SCAN at the core": "3 Cd at 2.58–2.70 Å, 1.0 μB", "r²SCAN in the perfect crystal": "2 Cd + 1 Te at 2.55–2.99 Å, 1.0 μB", "binding_eV": {"r²SCAN": 1.85}}, "−1": {"r²SCAN at the core": "2 Cd at 2.53–2.55 Å, 0.0 μB", "r²SCAN in the perfect crystal": "4 Cd at 2.73 Å, 0.0 μB", "binding_eV": {"r²SCAN": 1.41, "HSE06": 1.48}}, "−3": {"r²SCAN at the core": "leaves electrons in a band", "r²SCAN in the perfect crystal": "not calculated"}}, "charge_levels": {"about": "Transitions between the charges that count, in eV above the perfect crystal's valence edge, so with no shallow, hydrogen-like ones. HSE06 has only the charges that r²SCAN makes stable, or nearly so, in or near its gap, at the core or in the crystal. The core's are given only within the window in which the clean core stays neutral, as judged by the clean array's bands and by opening or forming a bond to trap two carriers, with like trials of one.", "r²SCAN": {"crystal's_gap": 1.17, "in_the_perfect_crystal": {"+1/−1": 0.41}, "window": [0.27, 1.13], "binding_eV_with_the_Fermi_level_at_the_window's_ends": [1.98, 1.41]}, "HSE06": {"crystal's_gap": 1.52, "in_the_perfect_crystal": {"+1/−1": 0.71}, "window": [0.33, 1.44], "at_the_core": {"+1/−1": 0.96}, "binding_eV_with_the_Fermi_level_at_the_window's_ends": [1.98, 1.48]}}, "by_place": {"about": "r²SCAN's binding at each unlike place that it relaxed, with the charge −1 there and in the perfect crystal.", "columns": ["x from the core's middle (Å)", "y", "the clean site's volume (% over the crystal's)", "nearest atoms", "binding (eV)"], "rows": [[-1.3, 0.7, 2.4, "2 Cd at 2.53–2.55 Å", 1.41], [-1.1, 0.6, 9.6, "2 Cd at 2.65–2.68 Å", 1.37], [-2.1, -2.9, -3.0, "3 Cd at 2.57–2.71 Å", 0.65]]}, "structures_in_r²SCAN": {"about": "Of the main states. Atoms are given in Å from the guest, with z along the line, and at the core y normal to {111}. The crystal's nearest neighbours are 2.84 Å apart. An interstitial's clean site is the six nearest atoms of the clean cell. A Löwdin charge depends on its basis, and suits only a comparison of the two places.", "clean_core": {"period_ang": 9.27, "in_9.27_ang_of_line": {"rings_of_3_4_5_or_7_atoms": {"4": 1, "5": 2, "7": 1}, "atoms_without_their_four_usual_neighbours": {"Cd bonded to 3 Te": 1, "Te bonded to 1 Cd and 2 Te": 1, "Te bonded to 2 Cd and 1 Te": 1, "Te bonded to 3 Cd": 3, "Te bonded to 3 Cd and 1 Te": 1}}, "shortest_and_longest_bonds_ang": {"Cd–Te": [2.69, 3.06], "Te–Te": [2.75, 2.81]}, "least_and_greatest_bond_angle_deg": [78, 152]}, "at_the_core": {"ang_from_the_core's_middle": 3.6, "side": "the extra half-plane's (compressed)", "clean_site's_Voronoi_volume_percent_over_the_crystal's": -3.0, "electron's_potential_energy_at_the_clean_site_over_the_far_atoms'_eV": 0.23, "nearest_atoms": "3 Cd at 2.56–2.73 Å", "host_atoms_that_moved_over_0.3_bonds": 1, "Lowdin_charge_e": -0.65, "moment_added_to_the_cell_muB": 0.0, "charge_correction_eV": 0.05, "atoms": ["Cl 0.00 0.00 0.00", "Cd 1.23 0.94 -2.03", "Cd -2.61 0.73 -0.10", "Cd 0.21 -2.72 -0.06", "Te 1.72 -3.13 2.23", "Te -3.66 -0.23 2.28", "Te 1.71 -3.21 -2.37", "Te -2.56 3.51 -0.02", "Te -3.62 -0.17 -2.52", "Te -2.37 -3.79 -0.11", "Te 1.28 3.74 -2.18", "Te 4.07 1.15 1.70", "Te 1.70 4.23 0.49", "Te 0.42 0.42 4.55", "Te 0.42 0.28 -4.62", "Te 4.16 0.92 -2.38", "Cd 4.24 -1.64 2.12", "Cd -1.01 4.49 2.17"]}, "in_the_perfect_crystal": {"nearest_atoms": "4 Cd at 2.73 Å", "host_atoms_that_moved_over_0.3_bonds": 0, "Lowdin_charge_e": -0.7, "moment_added_to_the_cell_muB": 0.0, "charge_correction_eV": 0.06, "atoms": ["Cl 0.00 0.00 0.00", "Cd 1.29 -0.91 2.23", "Cd 1.29 -0.91 -2.23", "Cd 0.00 2.73 0.00", "Cd -2.57 -0.91 0.00", "Te -1.41 -2.00 2.44", "Te -1.41 -2.00 -2.44", "Te 1.41 2.00 2.44", "Te 1.41 2.00 -2.44", "Te 2.82 -2.00 0.00", "Te -2.83 2.00 0.00"]}}, "notes_on_the_results": {"doubts": ["With the guest taken out again, the dislocation relaxed up to 0.31 eV below the clean cell in r²SCAN. In every method such a fall is taken off the binding of each state whose core has changed in that way, which the main one's hasn't. A state that is only about halfway there is unsure by the whole fall, and a level includes any difference between its two charges' falls.", "Atoms over two bonds from the defect moved by up to 5.3 Å, so the core has shifted or been rebuilt, and the value holds for one defect in each 19 Å of line."]}, "run_times": ["r²SCAN relaxation of the host alone in the dipole's cell, with a search for lower electronic states, in our DFT code (624 atoms): 90 s on one H100.", "a search of a defect's sites and shapes, with the learned potential PET-MAD, 2 runs (576 to 624 atoms): 287 to 378 s each on 16 vCPUs (AMD EPYC, AMD EPYC 9755).", "r²SCAN relaxation of the defect in the dipole's cell, with a search for lower electronic states, in our DFT code, 15 runs (625 atoms): 92 to 974 s each on one H100.", "relaxations with a learned potential, and not DFT, 10 runs (577 to 625 atoms): 10 to 21 s each on one shared H100.", "r²SCAN relaxation of the host after the guest has left, in the dipole's cell, with a search for lower electronic states, in our DFT code, 6 runs (624 atoms): 89 to 139 s each on one H100.", "HSE06 single point of the defect in the dipole's cell, with a search for lower electronic states, in our DFT code, 2 runs (625 atoms): 219 to 222 s each on one H100.", "HSE06 single point of the host alone in the dipole's cell, with a search for lower electronic states, in our DFT code (624 atoms): 216 s on one H100.", "HSE06 single point of the host after the guest has left, in the dipole's cell, with a search for lower electronic states, in our DFT code (624 atoms): 212 s on one H100.", "r²SCAN relaxation of carriers that the clean core traps, in the dipole's cell, with a search for lower electronic states, in our DFT code, 10 runs (624 atoms): 137 to 560 s each on one H100.", "HSE06 single point of carriers that the clean core traps, in the dipole's cell, with a search for lower electronic states, in our DFT code, 3 runs (624 atoms): 194 to 217 s each on one H100.", "dielectric-dependent r²SCAN hybrid single point of the defect in the dipole's cell, with a search for lower electronic states, in our DFT code (625 atoms): 317 s on one H100.", "dielectric-dependent r²SCAN hybrid single point of the host alone in the dipole's cell, with a search for lower electronic states, in our DFT code (624 atoms): 301 s on one H100.", "r²SCAN relaxation of the host alone in the perfect supercell, with a search for lower electronic states, in our DFT code (576 atoms): 61 s on one H100.", "r²SCAN relaxation of the defect in the perfect supercell, with a search for lower electronic states, in our DFT code, 11 runs (577 atoms): 68 to 250 s each on one H200.", "r²SCAN relaxation of the defect in the perfect supercell, with a search for lower electronic states, in our DFT code, 3 runs (577 atoms): 84 to 143 s each on one H100.", "HSE06 single point of the defect in the perfect supercell, with a search for lower electronic states, in our DFT code (577 atoms): 137 s on one H200.", "HSE06 single point of the host alone in the perfect supercell, with a search for lower electronic states, in our DFT code (576 atoms): 135 s on one H200.", "HSE06 single point of the defect in the perfect supercell, with a search for lower electronic states, in our DFT code (577 atoms): 164 s on one H100.", "dielectric-dependent r²SCAN hybrid single point of the defect in the perfect supercell, with a search for lower electronic states, in our DFT code (577 atoms): 206 s on one H200.", "dielectric-dependent r²SCAN hybrid single point of the host alone in the perfect supercell, with a search for lower electronic states, in our DFT code (576 atoms): 201 s on one H200."]}